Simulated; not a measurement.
{"material": "amorphous In₈₄Si₁₆ oxide", "family": "amorphous oxide semiconductors", "design": {"base": "In", "second": "Si", "second_percent": 16, "third": null, "third_percent": 0, "fourth": null, "fourth_percent": 0}, "nominal_atomic_percent": {"In": 32.56, "O": 61.24, "Si": 6.2}, "method": "The learned potential PET-MAD-S 1.6 cooled 6 melts of about 98 atoms (starting temperature 3000 to 3600 K) at 67 to 230 K/ps, with its pressure corrected to DFT's, to 45% of their starting temperature, and then to 300 K in a few ps. r²SCAN+rVV10 then relaxed each glass's atoms and volume at 0 K. Springs kept the hot anions from pairing. So fast a quench leaves more disorder than a real glass has, and the composition may really crystallise or unmix. VASP then calculated the cells in r²SCAN+rVV10 at one k-point, without spin. A cell counts as relaxed if no force is over 0.15 eV/Å. A learned potential proposes how the ions follow a strain or a field, and directions in which it slides are pinned. That can leave one cell's modulus a fifth too high. The moduli are Voigt's averages, an upper bound. Neighbours are counted within 1.32 times the cation's usual distance to its three nearest anions, and their means are over the cations. The mean bond length averages each kind of bond's median. The formation energy is from the elements' crystals and molecules, whose runs had their own cutoff and k-meshes, with no correction. The electrons' responses are plain r²SCAN's. ε∞ is from our DFT code, by perturbation theory on a 3×3×3 mesh, with the cells as VASP had relaxed them. The ions' part of κ is VASP's, with Born charges from a finite field at one k-point. The spectrum is VASP's, of independent electrons on a 3×3×3 mesh, with the empty bands raised by HSE06's shift. Tauc's line is fitted where α is 30,000 to 200,000 per cm, and no gap is given where it ends well below the cells' lowest transitions. The index is at 633 nm, from our DFT code's ε∞, with that spectrum's dispersion.", "check_against_measurements": {"summary": "Against measurements on dense films and bulk glasses of oxides and oxynitrides, this method's mean error, and its root-mean-square error in a change, were: density 1% low and 5% (45 cases); Young's modulus 18% low and 21% (29 cases); index 1% high and 3% (34 cases); dielectric constant κ 3% low and 37% (76 cases); Tauc gap 13% low and 23% (31 cases, and 1 with no value). Over amorphous materials of all sorts, they were 1% high and 2% for 50 bond lengths, and 1% high and 13% for 53 coordination numbers. No formation energy or thermal conductivity was compared. Those cases had ε∞ from VASP's finite field at one k-point, so the index and κ with our DFT code's ε∞ haven't been compared with measurements.", "properties": {"density": {"bar": "met", "least_change_taken_as_resolved": "12%"}, "Young's modulus": {"bar": "missed, with an error in a change of 21% (23% among films), against a bar of 11% and 64% for predicting no change", "least_change_taken_as_resolved": "26%"}, "refractive index": {"bar": "missed, with an error in a change of 4.1% among films, against a bar of 3.5% and 19% for predicting no change", "least_change_taken_as_resolved": "7%"}, "dielectric constant κ": {"bar": "missed, with an error in a change of 37% (45% among films), against a bar of 15% and 90% for predicting no change", "least_change_taken_as_resolved": "57%"}, "mean bond length": {"bar": "missed, with an error in a change of 2.7% among films, against a bar of 2% and 22% for predicting no change", "least_change_taken_as_resolved": "4%"}, "mean coordination number": {"bar": "missed, with an error in a change of 13% (15% among films), against a bar of 10% and 69% for predicting no change", "least_change_taken_as_resolved": "17%"}}}, "density_g_per_cm3": {"mean": 6.228, "standard_error": 0.058, "cells": 6}, "youngs_modulus_gpa": {"mean": 103.665, "standard_error": 3.115, "cells": 6}, "refractive_index": {"mean": 2.061, "standard_error": 0.014, "cells": 4}, "static_dielectric_constant": {"mean": 14.753, "standard_error": 1.081, "cells": 4}, "mean_coordination": {"mean": 5.338, "standard_error": 0.037, "cells": 6}, "mean_bond_length_angstrom": {"mean": 2.098, "standard_error": 0.004, "cells": 6}, "formation_energy_ev_per_atom": {"mean": -1.992, "standard_error": 0.005, "cells": 6}, "reuss_lower_bound_on_youngs_modulus_gpa": 96.028, "neighbours": {"In": {"O": {"number": 5.589, "median_distance_angstrom": 2.159}}, "O": {"In": {"number": 2.981, "median_distance_angstrom": 2.159}, "Si": {"number": 0.4, "median_distance_angstrom": 1.64}}, "Si": {"O": {"number": 4.0, "median_distance_angstrom": 1.64}}}, "notes_on_the_results": {"remarks": ["1 of the 6 melts showed Bragg peaks at first, and ended amorphous only when cooled again, faster.", "HSE06's highest filled and lowest empty levels at Γ, which may be a defect's, lie 2.28, 2.58, 2.65, 2.50 eV apart in the cells. It puts the six levels on each side of the gap 1.09 eV further apart, on average, than r²SCAN does.", "No Tauc gap is given, since the fitted line ends below the cells' lowest transitions.", "The cells' own indices are 2.071, 2.061, 2.021, 2.088, and those cells' mean density is 6.175 g/cm³."]}, "run_times": ["r²SCAN response to a field in our DFT code, 4 runs (98 atoms): 25 to 30 s each on one H100."]}